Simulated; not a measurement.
{"formula": "Rb4Ac3PuO8", "space_group": "R-3m", "property": "effective masses", "method": {"name": "r²SCAN without spin–orbit coupling or phonons, as the bare bands' conductivity masses, averaged over each edge's carriers at 300 K", "program": "The DFT code and BoltzTraP2 26.3.1"}, "notes": ["A carrier's mass is the harmonic mean over directions.", "The distance to the next band is the least at one k-point, among the states within 0.1 eV of the edge.", "The masses are averaged over magnetic domains.", "A density-of-states mass is that of one band with both spins which would hold as many carriers.", "The moments are held in their order, which a real crystal may have lost at 300 K. Another order, even of nearly the same energy, can halve or double a heavy mass.", "Values are capped at 50 mₑ. A heavier mass is only rough, and the interpolation's noise can make it far too light.", "The calculated cell is nearly 4 copies of a smaller one. That folds the bands, so the next band can be the same one, brought from another wavevector.", "In reality an actinide's 5f bands are much changed by spin–orbit coupling and by correlation, which are left out, so the figures for any edge that is made of them are only a rough guide.", "The remaining notes are on the crystal's structure and ground state.", "A partly filled 5f shell has several states in r²SCAN, and a calculation can end in one that is up to 0.1 eV per atom above the lowest, with another gap and another ranking of the magnetic orders.", "r²SCAN puts the filled 5f levels of plutonium too high and the empty ones too low, so the real gap may be much wider than r²SCAN's, as it was by 1.5 to 2 eV in our tests of three dioxides.", "With spin–orbit coupling a gap in r²SCAN is usually too narrow, so it needn't be nearer the real one than the gap without.", "r²SCAN can choose the wrong magnetic order, or give one to a crystal that really has none."], "caution": "Some of these results are doubtful; see the notes after them.", "values": {"electron_mass_mₑ": 0.48, "electron_masses_by_direction_mₑ": {"in the ab plane": 0.45, "along c": 0.56}, "electron_density_of_states_mass_mₑ": 0.3, "effective_density_of_conduction_states_at_300_K_per_cm3": 4.1e+18, "distance_to_the_next_conduction_band_of_its_spin_eV": 0.13, "distance_to_the_conduction_bottom_of_the_other_spin_eV": 0.07, "hole_mass_mₑ": "over 50", "hole_masses_by_direction_mₑ": {"in the ab plane": "over 50", "along c": "over 50"}, "hole_density_of_states_mass_mₑ": 10, "effective_density_of_valence_states_at_300_K_per_cm3": 8.3e+20, "distance_to_the_next_valence_band_of_its_spin_eV": 0.11, "distance_to_the_valence_top_of_the_other_spin_eV": 2.61}, "structure": {"cell": {"a": 7.626, "c": 19.69}, "sites": [["Rb", "3a", 0, 0, 0], ["Rb", "9e", 0.5, 0, 0], ["Ac", "9d", 0.5, 0, 0.5], ["Pu", "3b", 0, 0, 0.5], ["O", "6c", 0, 0, 0.2294], ["O", "18h", 0.1603, 0.8397, 0.5612]], "relaxed_in": "r²SCAN", "starting_structure": "a calculated one from the Alexandria database"}, "ground_state": {"method": "r²SCAN", "program": "dft", "energy_above_hull_meV_per_atom": 23, "magnetic_order": "ferromagnetic", "kind_of_order_is_decided_in_this_method": false}, "notes_on_the_results": {"notes": ["Holes: 81 mₑ in the ab plane and 120 along c, with a harmonic mean of 91. Their density-of-states mass, that of one band with both spins which would hold as many carriers as all their valleys do, is 10.3 mₑ. At the edge's own wavevector, the next band of its spin lies 0.11 eV lower. Among the states within 0.1 eV of the edge, that vertical distance is no smaller. The other spin's edge lies about 2.61 eV lower.", "The gap of these bands, 0.81 eV, is well under HSE06's, 2.18, so their edges may be other states than the real ones, or have other shapes.", "The remaining notes are on the crystal's structure and ground state.", "The ground state's moments on plutonium are the spins alone, without the orbital moments that spin–orbit coupling brings. The real moments on plutonium, and their order, may be quite different, or they may vanish.", "The magnetic order is undecided, since the lowest states are too close to rank with confidence. The spins lie 7.6 Å or more apart and hardly couple, so they would be paramagnetic at all but the lowest temperatures.", "A distortion to a lower symmetry shifts atoms by up to 0.01 Å, which is averaged out in the structure that is given."], "on_the_method": {"known_error": "We have no test on magnets or on bands as narrow as its holes', whose masses depend strongly on the functional, and whose real carriers often hop as small polarons."}}, "run_times": {"this_property": ["r²SCAN single point with band energies, 5 runs (16 atoms, 5×5×5 k-mesh, spin-polarised): from 33 s (bands at 55 k-points) to 95 s (bands at 78 k-points) on 16 vCPUs, summing to 4.9 min.", "BoltzTraP2, band interpolation and Boltzmann transport (16 atoms, 12 bands, 178 irreducible k-points): 7 s on 4 vCPUs (AMD EPYC).", "Together these used 79 vCPU-minutes."]}}